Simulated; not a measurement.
{"formula": "Bi2NiRuO6", "space_group": "P2_1/c", "property": "electric field gradients and quadrupole couplings", "method": {"name": "r²SCAN+U (U = 2.4 eV on Ni)", "program": "our DFT code", "known_error": "In our tests on 74 crystals, none a known magnet or with a U, 83 quadrupole couplings lay typically 10% from the measured ones, but small ones can be far off, and in four salts with nearly degenerate d orbitals Fe's Mössbauer splittings were mostly 1.6 to 3 times too large."}, "notes": ["The gradients are for atoms at rest. Vzz is the tensor's principal value of largest size. A coupling is the size of eQVzz/h, for the isotope's tabulated quadrupole moment Q (Stone, IAEA, INDC(NDS)-0833, 2021, and for Bi arXiv:2503.19488). A site's number counts its element's sites in the structure's order. The gradients are calculated with harder PAW data than usual, which can change the gradients at elements other than Bi by about a tenth.", "Spin–orbit coupling is left out, which can move the gradients at and beside Bi. In our tests it moved some heavy elements' by next to nothing, and Bi's in Bi₂Se₃ by over half.", "The gradient at Ni is less sure than the known error says. In our repeats of gradients over 0.3 × 10²¹ V/m² that passed our other checks, our DFT code's and VASP's sizes differed by over a quarter at 17 of 48 sites of Ni and 12 of 44 of Ir, against 4% of all others.", "The remaining notes are on the crystal's structure and ground state.", "The magnetic orders were compared without spin–orbit coupling, which is strong on Ru, and can change which is lowest.", "r²SCAN+U can choose the wrong magnetic order, or give one to a crystal that really has none."], "caution": "Some of these results are doubtful; see the notes after them.", "values": {"sites": {"Bi": {"Vzz_1e21_V_per_m2": -22.4, "asymmetry": 0.26, "isotope": "209Bi", "quadrupole_coupling_size_MHz": 229, "highest_NQR_line_MHz": 37.9}, "Ni": {"Vzz_1e21_V_per_m2": 3.25, "asymmetry": 0.22, "isotope": "61Ni", "quadrupole_coupling_size_MHz": 12.7, "highest_NQR_line_MHz": 6.41}, "Ru": {"Vzz_1e21_V_per_m2": 8.65, "asymmetry": 0.25, "isotope": "101Ru", "quadrupole_coupling_size_MHz": 96.2, "highest_NQR_line_MHz": 28.5}, "O1": {"Vzz_1e21_V_per_m2": 4.44, "asymmetry": 0.83, "isotope": "17O", "quadrupole_coupling_size_MHz": 2.75, "highest_NQR_line_MHz": 0.747}, "O2": {"Vzz_1e21_V_per_m2": 4.51, "asymmetry": 0.29, "isotope": "17O", "quadrupole_coupling_size_MHz": 2.79, "highest_NQR_line_MHz": 0.825}, "O3": {"Vzz_1e21_V_per_m2": 4.21, "asymmetry": 0.65, "isotope": "17O", "quadrupole_coupling_size_MHz": 2.61, "highest_NQR_line_MHz": 0.731}}}, "structure": {"cell": {"a": 5.454, "b": 5.725, "c": 9.469, "beta": 123.71}, "sites": [["Bi", "4e", 0.2327, 0.0653, 0.7313], ["Ni", "2a", 0, 0, 0], ["Ru", "2d", 0.5, 0, 0.5], ["O", "4e", 0.1529, 0.0342, 0.2532], ["O", "4e", 0.1988, 0.6797, 0.0233], ["O", "4e", 0.3634, 0.22, 0.0538]], "relaxed_in": "r²SCAN+U (U = 2.4 eV on Ni)", "starting_structure": "a calculated one from the Alexandria database"}, "ground_state": {"method": "r²SCAN+U", "program": "our DFT code", "energy_above_hull_meV_per_atom": 37, "magnetic_order": "antiferromagnetic"}, "notes_on_the_results": {"notes": ["By Löwdin's projections, Bi's p orbital along the axis of Vzz holds 0.59 electrons, and the two across it 0.52 each on average. These counts move charge from anions to cations, so they compare only between sites with like neighbours, and to about 0.03 electron. In our tests an imbalance of under 0.2 electron followed the gradient poorly.", "The gradients are those of the magnetic state, whose order, uneven filling of the orbitals or slight distortion can give a site a gradient or an asymmetry that the structure's symmetry forbids. Where it makes a site's atoms differ, the largest is given. Vzz runs from −22.4 to −21.2 at Bi and from +4.22 to +4.44 at O1. An NQR line leaves out the hyperfine field of that order, which would split it.", "Where the asymmetry is near 1, Vzz's sign and axis say little.", "The remaining notes are on the crystal's structure and ground state.", "The ground state's band edges weren't searched for again with spin–orbit coupling, so its gap with that may be too wide.", "The crystal has moments on Ru, which has no U, and in our tests on such compounds the gap in r²SCAN+U was typically a third of HSE06's."]}, "run_times": {"this_property": ["Our DFT code, r²SCAN+U single point with electric field gradients (40 atoms, 80 k-points, spin-polarised, 800 eV cutoff): 6.7 min on 16 vCPUs (Intel Xeon).", "Our DFT code, r²SCAN+U single point (40 atoms, 80 k-points, spin-polarised): 5.3 min on 16 vCPUs (Intel Xeon).", "Together these used 3.2 vCPU-hours."]}}